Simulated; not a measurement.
{"formula": "KNa3Al4Ge4O16", "space_group": "P2_1", "property": "spin–orbit splittings at the band edges", "method": {"name": "r²SCAN with spin–orbit coupling", "program": "dft", "known_error": "In our tests on 11 semiconductors with no atom heavier than tellurium, r²SCAN's split-off energies were typically 5% under the measured ones (in Carrier and Wei, arXiv:cond-mat/0403409), while its gaps are usually too narrow, and its spin splittings have had only one test against measurement (Sakano et al., arXiv:1205.3005)."}, "notes": ["The bands, and so the gap, were made self-consistent with spin–orbit coupling, with no atom moved.", "The remaining notes are on the crystal's structure and ground state.", "The gap in r²SCAN is typically 20 to 30% too narrow, by our tests."], "values": {"r²SCAN_gap_without_the_coupling_eV": 4.62, "r²SCAN_gap_with_the_coupling_eV": 4.62, "valence_top_at": "Γ", "conduction_bottom_at": "Γ", "valence_spin_splitting_meV": 0, "valence_spin_splitting_coefficient_α_eV_Å": "under 0.05", "conduction_spin_splitting_meV": 0, "conduction_spin_splitting_coefficient_α_eV_Å": "under 0.05"}, "structure": {"cell": {"a": 9.999, "b": 8.589, "c": 10.191, "beta": 118.79}, "sites": [["K", "2a", 0.0157, -0.0009, 0.0093], ["Na", "2a", 0.0104, 0.5028, 0.4345], ["Na", "2a", 0.4294, 0.0009, 0.4536], ["Na", "2a", 0.4345, 0.5024, 0.0026], ["Al", "2a", 0.0898, 0.8146, 0.3452], ["Al", "2a", 0.2477, 0.8105, 0.9027], ["Al", "2a", 0.318, 0.3208, 0.2384], ["Al", "2a", 0.3517, 0.3121, 0.6639], ["Ge", "2a", 0.0893, 0.1901, 0.344], ["Ge", "2a", 0.2467, 0.1941, 0.901], ["Ge", "2a", 0.3182, 0.6828, 0.2402], ["Ge", "2a", 0.352, 0.693, 0.6654], ["O", "2a", 0.0204, 0.0029, 0.3437], ["O", "2a", 0.0539, 0.819, 0.7712], ["O", "2a", 0.0541, 0.1847, 0.7694], ["O", "2a", 0.1666, 0.2676, 0.5239], ["O", "2a", 0.1674, 0.7351, 0.525], ["O", "2a", 0.2242, 0.1743, 0.2821], ["O", "2a", 0.2244, 0.8303, 0.2817], ["O", "2a", 0.262, 0.3113, 0.0473], ["O", "2a", 0.2579, 0.5019, 0.2691], ["O", "2a", 0.2655, 0.6928, 0.0502], ["O", "2a", 0.3089, 0.0032, 0.957], ["O", "2a", 0.3615, 0.2837, 0.8384], ["O", "2a", 0.3622, 0.7197, 0.8395], ["O", "2a", 0.4026, 0.5031, 0.6494], ["O", "2a", 0.4838, 0.8129, 0.6487], ["O", "2a", 0.485, 0.1954, 0.6446]], "relaxed_in": "r²SCAN", "starting_structure": "a measured one from the Crystallography Open Database"}, "ground_state": {"method": "r²SCAN", "program": "dft", "energy_above_hull_meV_per_atom": 3, "magnetic_order": "none"}, "notes_on_the_results": {"notes": ["Without the coupling, neither edge is a threefold level that lies clear of the other bands, so no split-off energy is given.", "Spins at the valence edge: the band's two branches lie within 1 meV of each other. Near Γ they have no splitting that is linear in k, or one with a coefficient under 0.05 eV Å.", "Spins at the conduction edge: the band's two branches lie within 1 meV of each other. Near Γ they have no splitting that is linear in k, or one with a coefficient under 0.05 eV Å."]}, "run_times": {"this_property": ["r²SCAN+SOC single point with band energies (56 atoms, 16 k-points, with a search for the band edges over many further k-points): 5.8 min on 16 vCPUs (AMD EPYC)."]}}